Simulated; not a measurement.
{"formula": "Ba2AuScO6", "space_group": "Fm-3m", "property": "large polarons", "method": {"name": "r²SCAN, by Fröhlich's model and Feynman's solution of it, from the band masses, the Born charges and the vibrations at Γ", "program": "dft", "known_error": "In our tests on six simple semiconductors and halides, the electrons' coupling lay within 20% of the value that follows from measurements in five (listed by Devreese, arXiv:cond-mat/0004497) and was half of it in CuCl (whose measured phonon we took from memory), and holes, edges of d or f bands and compounds of Pb, Bi or Po weren't tested."}, "notes": ["Spin–orbit coupling is left out. Where an edge is made of the levels of Au, other than s levels, it can change that carrier's mass severalfold, and the other values change with the mass.", "Masses are in electron masses, at the polar phonons' energy from each band edge, and α is the Fröhlich coupling. The model leaves out short-range forces, which can trap a carrier whatever its α.", "The remaining notes are on the crystal's structure and ground state.", "In our tests on compounds of Rh, Ir, Pd, Pt or Au with oxygen or a halogen, the gap in r²SCAN was typically 30 to 50% narrower than HSE06's, which may itself be too wide."], "structure": {"cell": {"a": 8.189}, "sites": [["Ba", "8c", 0.25, 0.25, 0.25], ["Au", "4a", 0, 0, 0], ["Sc", "4b", 0.5, 0.5, 0.5], ["O", "24e", 0.2449, 0, 0]], "relaxed_in": "r²SCAN", "starting_structure": "a calculated one from the Open Quantum Materials Database"}, "values": {"electron_frohlich_coupling": 1.71, "electron_polaron_binding_meV": 107, "electron_polaron_mass_m_e": 0.94, "hole_frohlich_coupling": 3.94, "hole_polaron_binding_meV": 255, "hole_polaron_mass_m_e": 12, "mean_longitudinal_polar_phonon_meV": 61}, "ground_state": {"method": "r²SCAN", "program": "dft", "energy_above_hull_meV_per_atom": 1, "magnetic_order": "none"}, "notes_on_the_results": {"notes": ["ε∞ is 5.91 and ε₀ is 22.9, and 1/ε∞ − 1/ε₀, as a mean over directions, is 0.126. The longitudinal polar modes that screen most lie between 38 and 87 meV.", "Electrons, at X: the conductivity mass is 0.62, and α uses ⟨√m⟩² = 0.78. Summed over the polar modes, α is 1.71, and with a mean phonon of 61 meV the length √(ħ/2mω) is 8.9 Å. The polaron is bound by 107 meV, and its mass is 0.94. With the band's anisotropy, the coupling is taken to add to the polaron's mass as α = 2.15 would in a round band. By direction and band, the masses run from about 0.39 to 2.8 or more, so one mass stands for them only roughly. At 0.77 Å⁻¹ from this edge the band is still within 0.01 eV of it, where even the heaviest fitted mass would put it 0.80 eV away. So the band is flatter along that way than the model takes it to be, or has another valley there, and these carriers' values are rough.", "Holes, at X: the conductivity mass is 4.6, and α uses ⟨√m⟩² = 4.2, over 2 bands. Summed over the polar modes, α is 3.94, and with a mean phonon of 61 meV the length √(ħ/2mω) is 3.9 Å. The polaron is bound by 255 meV, and its mass is 12. The bands' mixing, which is left out, would make the polaron heavier. By direction and band, the masses run from about 1.5 to 12 or more, so one mass stands for them only roughly. So heavy a carrier, with so short a length, may really be a small polaron, which this model doesn't describe. Another valley at Γ, 0.08 eV further from the gap, is left out."]}, "run_times": {"this_property": ["r²SCAN DFPT Γ-point phonons, permittivity and Born charges with their ground state (10 atoms, 5×5×5 k-mesh, 7×7×7 k-mesh for the density and further k-points of its own for the field's response): 50 s on 16 vCPUs (Intel Xeon).", "r²SCAN single point with band energies, 3 runs (10 atoms, 4×4×4 k-mesh): from 5 s (bands at 2 k-points) to 11 s (bands at 56 k-points) on 4 vCPUs (Intel Xeon), summing to 21 s.", "Together these used 15 vCPU-minutes."]}}